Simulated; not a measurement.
{"formula": "CsRb2PbBr5", "space_group": "Immm", "property": "refractive index and optical absorption", "method": {"name": "r²SCAN+rVV10 by independent particles, moved to HSE06's gap, without excitons, local fields, phonons or spin–orbit coupling", "program": "dft", "known_error": "In our tests on 54 crystals with direct gaps over 1.2 eV, it missed the refractive index measured below the gap by 3% on average, while Abbe numbers were about a quarter too high, and absorption near the edge was often only half the measured."}, "notes": ["If p, d or f levels of Pb form a band edge, spin–orbit coupling mixes them, which can shrink the spread between polarisations.", "The onsets share the error of HSE06's gap. In our tests on ten halides of Tl or Pb, HSE06 without spin–orbit coupling missed the measured gap by 0.3 eV on average, either way.", "In our tests on five halides of Tl or Pb, HSE06's gap with the coupling was 0.4 to 1.0 eV narrower than the measured one.", "Coordinates of k are in the reciprocal axes of the conventional cell.", "The remaining notes are on the crystal's structure and ground state.", "Without spin–orbit coupling, the gap in r²SCAN+rVV10 of a halide of Tl or Pb is typically about 10% too narrow.", "With spin–orbit coupling a gap in r²SCAN+rVV10 is usually too narrow, so it needn't be nearer the real one than the gap without."], "caution": "Some of these results are doubtful; see the notes after them.", "structure": {"cell": {"a": 5.715, "b": 8.024, "c": 16.556}, "sites": [["Cs", "2a", 0, 0, 0], ["Rb", "4j", 0.5, 0, 0.2968], ["Pb", "2c", 0.5, 0.5, 0], ["Br", "2d", 0.5, 0, 0.5], ["Br", "8l", 0, 0.254, 0.3671]], "relaxed_in": "r²SCAN+rVV10", "starting_structure": "a calculated one from the Alexandria database"}, "values": {"refractive_index_at_long_wavelengths": 1.8, "electronic_permittivity": 3.25, "refractive_index_at_589_nm": 1.87, "refractive_index_at_589_nm_by_polarisation": {"along a": 1.96, "along b": 1.82, "along c": 1.84}, "birefringence_at_long_wavelengths": 0.093, "birefringence_at_589_nm": 0.142, "abbe_number": 14, "onset_of_direct_absorption_at_1_per_μm_eV": 3.47, "onset_above_band_gap_eV": 0.09, "onset_of_direct_absorption_at_10_per_μm_eV": 3.47, "direct_absorption_at_589_nm_per_μm": 0, "efficiency_of_an_ideal_solar_cell_0.5_μm_thick_by_direct_absorption_percent": 1.4}, "ground_state": {"method": "r²SCAN+rVV10", "program": "dft", "energy_above_hull_meV_per_atom": 55, "magnetic_order": "none"}, "notes_on_the_results": {"notes": ["Every transition is moved up by 0.35 eV, which makes the least direct gap 3.47 eV, as in HSE06. The band gap in HSE06 is 3.39 eV, and without phonons nothing is absorbed between the two.", "The transition across r²SCAN+rVV10's least direct gap, at the zone-boundary point k = (0.5, 0.5, 0), is allowed: its Kane energy 2|p|²/m is 5.39 eV, as a mean over polarisations (16 along a, 0.04 along b and 0.00 along c).", "Some polarisation reaches 1 per μm at 3.47 eV, and at 4.41 eV all of them do, a spread of 0.93 eV. By axis, it is first reached at 3.47 eV along a, 4.17 eV along b and 4.41 eV along c.", "Up to 10 eV, the mean ε₂, smoothed by 0.1 eV, has peaks of 2.1 at 3.6 eV, 3.1 at 5.3 eV, 5.3 at 5.8 eV and 3.0 at 9.2 eV.", "Spin–orbit coupling, which is left out, narrows the least direct gap by 0.62 eV, and may move the onsets by as much. A solar cell's efficiency could be far from this one."]}, "run_times": {"this_property": ["HSE06 single point with band energies (9 atoms, 16 k-points, bands at 2 k-points): 6 s on 16 vCPUs (AMD EPYC).", "r²SCAN+rVV10 single point with independent-particle optics (9 atoms, 48 k-points, 102 bands, k·p interpolation between the k-points): 65 s on 4 vCPUs (Intel Xeon).", "r²SCAN+rVV10 single point with independent-particle optics (9 atoms, 48 k-points, 1 k-point for the optics, 25 empty bands): 49 s on 4 vCPUs (Intel Xeon).", "Together these used 9.2 vCPU-minutes."]}}